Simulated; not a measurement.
{"material": "Hf0.5Zr0.5O2 with Y on 12.5% of the cation sites and W on 6.25% of the cation sites, stress-free", "series": ["Hf0.5Zr0.5O2 with 4 X on cation sites and 2 W on cation sites, in a cell of 32 formula units, stress-free: the element X changes", "Hf0.5Zr0.5O2 with 2n Y on cation sites and n W on cation sites, in a cell of 32 formula units, stress-free: the number n changes", "Fluorite oxides with 4 Y on cation sites and 2 W on cation sites, in a cell of 32 formula units, stress-free: the host changes"], "method": "Plane-wave PAW DFT in our DFT code, with static nuclei, in a neutral periodic cell of 32 formula units, Hf13Zr13Y4W2O64. Structures were searched with the learned potential PET-MAD, which also proposed the steps, and relaxed on r²SCAN+rVV10's forces at the k-point (¼, ¼, ¼). Values in r²SCAN, PBEsol and LDA are each relaxed again in that functional, on its own lattice, and HSE06's are single points on the r²SCAN+rVV10 structures. Energies, gaps and charges are taken on four k-points that include Γ, after a search for lower electronic states, which also tries spin in the main method, and in the others if the gap is narrow. A gap is between the last filled and the first empty level there, a defect's included. The smooth cutoff is centred at 570 eV, or 510 eV in HSE06. The cell's edges are free and its angles held, but for the monoclinic phase's own. The polar phase's long axis is a, its polar and spacer layers alternate along b, and its polar axis is c. Space groups are those of the pure oxides. Each phase was tested for a plateau by relaxing its atoms further, towards 0.001 eV/Å, and then its cell if they moved, and any fall of over 0.5 meV per formula unit was kept. The cations are in one fixed quasi-random arrangement. Coordinations are Hoppe's effective ones, with their weighted bond lengths. The search for the tetragonal phase leans against forms in which Hf and Zr lose their eighth bond, and of two searches for a sevenfold phase, one that keeps it whole is preferred to one that half collapses. Two cells' levels are lined up by the mean electrostatic potential at their O atoms. There is no vibrational, surface or interface energy.", "known_errors": ["The checks against measurements give mean differences, for r²SCAN+rVV10 unless another method is named. Our marks were set beforehand. A value's is in brackets, and changes between compositions or stresses have to be within 50% of their size, with 80% going the right way.", "The polar phase's lattice constants, against measured ones of HfO2 with Ce, Y or Zr and of ZrO2: 0.6% off on 16 values (mark 1%). This met our marks.", "The HSE06 gap, against a film of Hf0.5Zr0.5O2: 6% too high on 1 value (mark 10%). This met our marks.", "The tetragonal phase's energy over the monoclinic's at 0 K, against the heats of that change in hot HfO2 and ZrO2: 28% too high on 2 values (mark 30%); the change is 98% off. This missed our marks.", "Whether the dopants with which one lab found a high remanent polarisation (Y, La, Sr, Ba, Nd, Sm and Er) favour polar over monoclinic HfO2, at 6.25%, more than those with a low one (Al, Ga, In, Mg, Co and Ni): 42 of 42 pairs go the right way. This met our marks. The order within either group wasn't tested.", "Which way HfO2's phases move with more Y, Sr, Ba, Mg or Ce, against experiment: 5 of 6 go the right way. This met our marks. The wrong one is Mg's.", "Other dopants weren't checked, nor the effects of vacancies or strain.", "VASP's r²SCAN+rVV10 differs by 6% on 23 energies (of 36 meV per formula unit on average).", "In undoped crystals, on 33 energies (of 47 meV per formula unit on average), the differences from the RPA are 6% for r²SCAN+rVV10, 33% for r²SCAN, 13% for PBEsol, 35% for LDA and 50% for HSE06.", "A doped cell's stress-free phases are searched twice, the second time harder. So a lower form may remain.", "Another quasi-random arrangement of the dopants changed 84 energies between phases by 24% on average, and 28 meV per formula unit at most."], "doubts": ["Some of these results are doubtful; see the notes after them."], "energy_over_the_polar_phase_meV_per_formula_unit": {"monoclinic (P2₁/c)": {"r²SCAN+rVV10": -29.7, "r²SCAN": -43.3, "PBEsol": -47.9, "LDA": -38.3, "HSE06": -52.3, "methods_agree_on_the_sign": "yes"}, "antipolar orthorhombic (Pbca)": {"r²SCAN+rVV10": -7.3, "r²SCAN": -1.9, "PBEsol": -5.2, "LDA": -8.9, "HSE06": 1.2, "methods_agree_on_the_sign": "too close to tell"}, "tetragonal (P4₂/nmc)": {"r²SCAN+rVV10": -10.3, "r²SCAN": -13.3, "PBEsol": -8.4, "LDA": -16.8, "HSE06": -14.9, "methods_agree_on_the_sign": "yes"}}, "lowest_of_these": {"r²SCAN+rVV10": "monoclinic", "r²SCAN": "monoclinic", "PBEsol": "monoclinic", "LDA": "monoclinic", "HSE06": "monoclinic"}, "r²SCAN+rVV10_over_the_polar_phase_in_two_other_quasi_random_arrangements_searched_once_meV_per_formula_unit": [{"monoclinic": -24.5, "antipolar": -6.9, "tetragonal": 5.4}, {"monoclinic": -19.1, "antipolar": -17.8, "tetragonal": -8.3}], "changes": {"from": "Hf0.5Zr0.5O2, stress-free", "the monoclinic (P2₁/c) phase's energy over the polar phase's, in meV per formula unit": {"r²SCAN+rVV10": 9.2, "r²SCAN": 12.4, "PBEsol": 8.5, "LDA": 5.9, "HSE06": 13.3, "methods_agree_on_the_sign": "yes"}, "the antipolar orthorhombic (Pbca) phase's energy over the polar phase's, in meV per formula unit": {"r²SCAN+rVV10": 9.5, "r²SCAN": 11.1, "PBEsol": 8.8, "LDA": 7.0, "HSE06": 11.7, "methods_agree_on_the_sign": "yes"}, "the tetragonal (P4₂/nmc) phase's energy over the polar phase's, in meV per formula unit": {"r²SCAN+rVV10": -64.2, "r²SCAN": -69.7, "PBEsol": -58.9, "LDA": -56.0, "HSE06": -69.1, "methods_agree_on_the_sign": "yes"}, "the polar phase's gap, in eV": {"r²SCAN+rVV10": -1.8, "r²SCAN": -1.76, "PBEsol": -1.62, "LDA": -1.68, "HSE06": -1.91, "methods_agree_on_the_sign": "yes"}, "the polar phase's last filled and first empty levels, in eV": {"HSE06": [0.09, -1.82]}}, "phases": {"polar orthorhombic (Pca2₁)": {"search": "PET-MAD relaxed 51 starts, of which 51 kept this phase, and r²SCAN+rVV10 refined 2.", "r²SCAN+rVV10": {"a_b_c_A": [5.284, 5.071, 5.093], "volume_per_cation_site_A3": 34.12, "by_element": {"Y": {"coordination": 6.7, "bond_A": 2.264, "bader_charge_e": 2.25}, "Hf": {"coordination": 6.6, "bond_A": 2.13, "bader_charge_e": 2.73}, "Zr": {"coordination": 6.6, "bond_A": 2.141, "bader_charge_e": 2.69}, "W": {"coordination": 5.5, "bond_A": 1.93, "bader_charge_e": 3.12}, "O": {"coordination": 3.2, "bond_A": 2.122, "bader_charge_e": -1.34}}, "mean_anion_shifts_from_fluorite_A": {"tetragonal_along_a": 0.359, "polar_along_c": 0.27, "antipolar_along_c": 0.271}, "rms_shift_from_the_pure_phase_A": 0.12}, "r²SCAN": {"a_b_c_A": [5.305, 5.084, 5.109]}, "PBEsol": {"a_b_c_A": [5.274, 5.064, 5.086]}, "LDA": {"a_b_c_A": [5.223, 5.026, 5.043]}, "gap_eV": {"r²SCAN+rVV10": 2.78, "r²SCAN": 2.82, "PBEsol": 2.41, "LDA": 2.37, "HSE06": 3.81}}, "monoclinic (P2₁/c)": {"search": "PET-MAD relaxed 51 starts, of which 51 kept this phase, and r²SCAN+rVV10 refined 2.", "r²SCAN+rVV10": {"a_b_c_A": [5.28, 5.136, 5.231], "angles_deg": [90.0, 90.0, 99.0], "volume_per_cation_site_A3": 35.02, "by_element": {"Y": {"coordination": 6.8, "bond_A": 2.255, "bader_charge_e": 2.24}, "Hf": {"coordination": 6.7, "bond_A": 2.129, "bader_charge_e": 2.72}, "Zr": {"coordination": 6.6, "bond_A": 2.139, "bader_charge_e": 2.68}, "W": {"coordination": 6.2, "bond_A": 1.968, "bader_charge_e": 3.13}, "O": {"coordination": 3.3, "bond_A": 2.128, "bader_charge_e": -1.33}}}, "r²SCAN": {"a_b_c_A": [5.334, 5.163, 5.222], "angles_deg": [90.0, 90.0, 99.3]}, "PBEsol": {"a_b_c_A": [5.295, 5.141, 5.214], "angles_deg": [90.0, 90.0, 99.5]}, "LDA": {"a_b_c_A": [5.231, 5.093, 5.182], "angles_deg": [90.0, 90.0, 99.4]}, "gap_eV": {"r²SCAN+rVV10": 2.81, "r²SCAN": 2.78, "PBEsol": 2.42, "LDA": 2.42, "HSE06": 3.83}, "last_filled_and_first_empty_levels'_shifts_from_the_polar_phase_eV": {"HSE06": [0.03, 0.06]}}, "antipolar orthorhombic (Pbca)": {"search": "PET-MAD relaxed 51 starts, of which 51 kept this phase, and r²SCAN+rVV10 refined 2.", "r²SCAN+rVV10": {"a_b_c_A": [5.259, 5.043, 5.093], "volume_per_cation_site_A3": 33.77, "by_element": {"Y": {"coordination": 6.8, "bond_A": 2.266, "bader_charge_e": 2.25}, "Hf": {"coordination": 6.7, "bond_A": 2.135, "bader_charge_e": 2.73}, "Zr": {"coordination": 6.7, "bond_A": 2.145, "bader_charge_e": 2.69}, "W": {"coordination": 6.1, "bond_A": 1.961, "bader_charge_e": 3.13}, "O": {"coordination": 3.3, "bond_A": 2.129, "bader_charge_e": -1.34}}}, "r²SCAN": {"a_b_c_A": [5.27, 5.06, 5.109]}, "PBEsol": {"a_b_c_A": [5.251, 5.037, 5.087]}, "LDA": {"a_b_c_A": [5.209, 4.996, 5.043]}, "gap_eV": {"r²SCAN+rVV10": 2.78, "r²SCAN": 2.8, "PBEsol": 2.41, "LDA": 2.35, "HSE06": 3.81}, "last_filled_and_first_empty_levels'_shifts_from_the_polar_phase_eV": {"HSE06": [-0.07, -0.07]}}, "tetragonal (P4₂/nmc)": {"search": "PET-MAD relaxed 83 starts, of which 83 kept this phase, and r²SCAN+rVV10 refined 7.", "r²SCAN+rVV10": {"a_b_c_A": [5.263, 5.127, 5.079], "volume_per_cation_site_A3": 34.26, "by_element": {"Y": {"coordination": 7.4, "bond_A": 2.307, "bader_charge_e": 2.26}, "Hf": {"coordination": 6.2, "bond_A": 2.112, "bader_charge_e": 2.73}, "Zr": {"coordination": 6.7, "bond_A": 2.159, "bader_charge_e": 2.7}, "W": {"coordination": 5.4, "bond_A": 1.89, "bader_charge_e": 3.15}, "O": {"coordination": 3.1, "bond_A": 2.118, "bader_charge_e": -1.34}}, "rms_shift_from_the_pure_phase_A": 0.27, "share_of_Hf_and_Zr_with_eight_bonds_of_those_that_vacancies_allow": 0.5}, "r²SCAN": {"a_b_c_A": [5.307, 5.148, 5.084]}, "PBEsol": {"a_b_c_A": [5.25, 5.119, 5.073]}, "LDA": {"a_b_c_A": [5.142, 5.074, 5.048]}, "gap_eV": {"r²SCAN+rVV10": 3.37, "r²SCAN": 3.42, "PBEsol": 3.01, "LDA": 3.0, "HSE06": 4.44}, "last_filled_and_first_empty_levels'_shifts_from_the_polar_phase_eV": {"HSE06": [-0.14, 0.49]}}, "non-polar orthorhombic (Pbcn)": {"search": "PET-MAD relaxed 51 starts, of which 50 kept this phase, and r²SCAN+rVV10 refined 4.", "not_found": "In r²SCAN+rVV10 it relaxed to a structure nearer to the polar phase. It ended 0.12 Å rms from the pure polar phase, with 0 atoms over 0.7 Å from its sites, and 4% of the way to another variant of it. That end lies at +0.0 meV per formula unit from the polar phase."}}, "r²SCAN+rVV10_structure_of_the_polar_phase": {"cell_A": [[10.569, 0.0, 0.0], [0.0, 10.142, 0.0], [0.0, 0.0, 10.187]], "fractional_positions": {"Y": "0.0139 0.0061 0.9962; 0.5117 0.5045 0.5066; 0.4884 0.7446 0.7499; 0.7373 0.5080 0.2536", "Hf": "0.0133 0.0102 0.5018; 0.9876 0.2428 0.7497; 0.0144 0.5141 0.5007; 0.9802 0.7432 0.2548; 0.2629 0.2394 0.4984; 0.2638 0.7425 0.5008; 0.4853 0.2410 0.7523; 0.5151 0.5097 0.9923; 0.4863 0.7400 0.2464; 0.7351 0.0144 0.7467; 0.7696 0.2409 0.0013; 0.7725 0.2482 0.5066; 0.7655 0.7367 0.9983", "Zr": "0.9822 0.2409 0.2501; 0.0146 0.5081 0.9979; 0.9813 0.7449 0.7506; 0.2275 0.0022 0.2534; 0.2350 0.0098 0.7467; 0.2620 0.2428 0.9927; 0.2352 0.5124 0.7456; 0.2689 0.7442 0.9982; 0.5220 0.0067 0.9997; 0.5118 0.0015 0.5034; 0.7381 0.0054 0.2495; 0.7357 0.5086 0.7514; 0.7617 0.7431 0.5003", "W": "0.2335 0.5100 0.2473; 0.4879 0.2330 0.2568", "O": "0.1411 0.1483 0.1300; 0.1135 0.1440 0.3783; 0.1346 0.1464 0.6221; 0.1242 0.1534 0.8694; 0.0729 0.4197 0.1908; 0.1926 0.4152 0.4151; 0.0728 0.4081 0.6716; 0.1827 0.4098 0.9285; 0.1484 0.6342 0.1321; 0.1160 0.6409 0.3710; 0.1298 0.6484 0.6227; 0.1154 0.6429 0.8767; 0.0713 0.9000 0.1835; 0.1790 0.9103 0.4308; 0.0632 0.9139 0.6787; 0.1884 0.9026 0.9176; 0.3965 0.1308 0.1324; 0.3628 0.1049 0.3709; 0.3835 0.1154 0.6211; 0.3687 0.1025 0.8778; 0.3058 0.3593 0.1855; 0.4319 0.3258 0.4047; 0.3237 0.3481 0.6640; 0.4283 0.3405 0.9275; 0.3807 0.5936 0.1306; 0.3500 0.6048 0.3625; 0.3684 0.6108 0.6225; 0.3667 0.6024 0.8795; 0.3198 0.8430 0.1790; 0.4314 0.8355 0.4269; 0.3157 0.8538 0.6641; 0.4346 0.8395 0.9452; 0.6359 0.1451 0.1276; 0.6034 0.1450 0.3643; 0.6360 0.1532 0.6198; 0.6169 0.1449 0.8739; 0.5498 0.3801 0.1804; 0.6820 0.3990 0.4344; 0.5691 0.4088 0.7007; 0.6817 0.4072 0.9432; 0.6216 0.6408 0.1210; 0.6137 0.6555 0.3748; 0.6423 0.6406 0.6258; 0.6241 0.6385 0.8788; 0.5669 0.9110 0.1821; 0.6826 0.9182 0.4325; 0.5685 0.9266 0.6777; 0.6829 0.9090 0.9271; 0.8802 0.1042 0.1306; 0.8622 0.1133 0.3777; 0.8874 0.1078 0.6265; 0.8627 0.1143 0.8697; 0.8291 0.3386 0.1692; 0.9379 0.3462 0.4284; 0.8241 0.3428 0.6794; 0.9375 0.3402 0.9272; 0.8933 0.6155 0.1219; 0.8713 0.6127 0.3818; 0.8861 0.6074 0.6263; 0.8672 0.5982 0.8766; 0.8131 0.8374 0.1788; 0.9296 0.8487 0.4243; 0.8148 0.8451 0.6771; 0.9240 0.8302 0.9235"}}, "notes_on_the_results": {"doubts": ["The cell that is listed as tetragonal is so only on average. It has distorted with the cell's own period, and only 50% of the Hf and Zr that could have eight bonds keep them. An undistorted tetragonal phase would lie higher."]}, "run_times": ["one phase's search with PET-MAD, and its r²SCAN+rVV10 relaxations in our DFT code, 20 runs (96 atoms): 175 to 697 s each on 8 vCPUs (AMD EPYC, AMD EPYC 9755, Intel Xeon, Intel Xeon 6975P-C).", "tighter r²SCAN+rVV10 relaxations of the phases in our DFT code, 12 runs (96 atoms): 61 to 96 s each on 8 vCPUs (AMD EPYC 9755, Intel Xeon 6975P-C).", "r²SCAN+rVV10 single points in our DFT code, with a search for lower electronic states and Bader charges (96 atoms): 2,997 s on 8 vCPUs (AMD EPYC 9755).", "the phases, bands and saddle relaxed again in r²SCAN, in our DFT code, with steps from PET-MAD (96 atoms): 2,699 s on 8 vCPUs (AMD EPYC 9755).", "tighter r²SCAN relaxations of the phases in our DFT code (96 atoms): 252 s on 8 vCPUs (AMD EPYC 9755).", "r²SCAN single points in our DFT code, with a search for lower electronic states (96 atoms): 862 s on 8 vCPUs (AMD EPYC 9755).", "the phases, bands and saddle relaxed again in PBEsol, in our DFT code, with steps from PET-MAD (96 atoms): 1,947 s on 8 vCPUs (AMD EPYC 9755).", "tighter PBEsol relaxations of the phases in our DFT code (96 atoms): 220 s on 8 vCPUs (AMD EPYC 9755).", "PBEsol single points in our DFT code, with a search for lower electronic states (96 atoms): 276 s on 8 vCPUs (AMD EPYC 9755).", "the phases, bands and saddle relaxed again in LDA, in our DFT code, with steps from PET-MAD (96 atoms): 2,956 s on 8 vCPUs (AMD EPYC 9755).", "tighter LDA relaxations of the phases in our DFT code (96 atoms): 321 s on 8 vCPUs (AMD EPYC 9755).", "LDA single points in our DFT code, with a search for lower electronic states (96 atoms): 187 s on 8 vCPUs (AMD EPYC 9755).", "HSE06 single points in our DFT code, with a search for lower electronic states (96 atoms): 68 s on one H100.", "r²SCAN+rVV10 single points in our DFT code, with a search for lower electronic states, 2 runs (96 atoms): 319 to 325 s each on 8 vCPUs (AMD EPYC 9755)."]}